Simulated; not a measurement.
{"what": "the Ti 2p XPS line, atom by atom", "series": ["the Ti 2p line in this stack, by the atom's bonds and depth, with typical atoms of the commonest and the most unlike bondings", "the Ti 2p line of Ti in each bonding at an interface, from that of the TiN electrode there, by the stack"], "stack": "orthorhombic Hf₀.₅Zr₀.₅O₂ between TiN(111) electrodes with 5.6 more O per nm²", "model": "The clean cell has 374 atoms and an area of 160 Å², with sides of 15.2 and 10.5 Å. It repeats the electrode and the oxide with no vacuum, so it's a shorted capacitor with two interfaces, whose outer planes of metal are 18.1 Å apart. The electrode is 7 atomic planes of rock-salt TiN(111), ending in Ti. It's strained by +1.6% and +1.3% in the plane, to fit the oxide, which has r²SCAN's lattice. The oxide has 9 O atoms beyond its formula for each interface. Its interior is polarised across the layers, from interface 2 towards interface 1, and its planes of Hf and Zr alternate. From interface 1 to 2, its planes of 12 cations have 20, 24, 25, 24, 24, 24 and 21 O atoms before, between and after them. The oxide's first layer at interface 1 is polarised the other way, which makes a head-to-head wall about 5 Å in, with an extra O atom. The learned potential PET-MAD annealed its faces from 2200 K, with springs that kept the electrode whole and the layers from mixing. r²SCAN took the lowest of 3 such stacks, tried 14 local disturbances on it (none of the last round lowered it by over 0.06 eV), and relaxed its atoms and period. It is one model, and a real interface has many structures. The Zr atoms at the head-to-head wall can trap electrons, which then count in the charge state of a defect beside them.", "method": "XPS binding energies by ΔSCF in VASP 6.6.1, with plane waves to 420 eV and PAW potentials, in the meta-GGA r²SCAN, the meta-GGA LAK and the GGA PBEsol, each self-consistent. A binding energy is the total energy with one core electron taken from one atom, less the ground state's, with the atoms held. The valence electrons relax about the hole. The hole is spherical and has no spin, and the other core electrons are frozen, so there are no multiplets, spin–orbit splittings, satellites or widths. The structures were relaxed beforehand in our DFT code's r²SCAN. The runs have the one k-point (¼, ¼, 0), 0.2 eV of Gaussian smearing and no spin. The electron goes to the Fermi level, so the cell stays neutral. The hole's periodic images are removed by this study's own model of a Gaussian charge between grounded plates, with the oxide's calculated optical permittivity. The metal's electrons screen the hole, partly on its own atom, whose gain is counted in the bands within about 1 eV of the Fermi level. Holes are made only in the metal and within about 5.5 Å of it, since in so small a cell a further one and its images can pull the oxide's conduction band down to the Fermi level. The PAW files are Hf_sv_GW, N, O, Ti_sv and Zr_sv. Where mixing didn't settle, a run went on by direct minimisation, and any error from FEXCP is that first try's.", "known_errors": "Against measurements, this study's HSE06 values (r²SCAN's at metals) were off on average by 0.32 eV (28.4%) in 55 shifts of atoms at interfaces or defects (with the right sign in 50 of the 51 of 0.3 eV or more), 0.33 eV (12.1%) in 16 shifts between layers (with the right sign in 16 of the 16 of 0.3 eV or more) and 0.42 eV (42% of a typical shift of 1 eV) in 38 lines counted from another element's or from a metal's Fermi level. Our marks are 25% with nine right signs in ten for each of the first two groups, and 0.5 eV for the third. By those, the first misses. Without GeO₂'s values, whose miss led us to change Ge's PAW file, the first group was 0.29 eV (26.6%) off, and the first misses. 49 more measured values have no calculated one. A measured peak's assignment to a bonding is itself often inferred, and some were measured on another shell, as Ga's and Ge's 3d. As a test of the frozen core, HSE06's shifts between gas molecules were set against all-electron ΔSCF in PySCF: Ti 2p was, in one shift, 0.29 eV (7%) too large. The oxide's binding energies include this model's interface dipole, and are probably too high: against 18 measurements, such stacks' barriers for electrons in our DFT code's HSE06 were 0.8 eV off on average (25%) with oxidised interfaces and 1.3 eV (42%) with stoichiometric ones, mostly too low. In r²SCAN, in two stacks on Ru, a 4 × 4 mesh of k-points lowered the metal's line by 0.12 to 0.13 eV, which can be most of a metal atom's shift, and six of the oxide's by up to 0.06 eV (6% of a shift of 1 eV). In four stacks, twice the area moved eight of the oxide's lines by −0.07 to +0.12 eV. It raised most those whose hole draws part of an electron into the oxide, as happens where the barrier is low. ", "conventions": "A shift is positive where the binding energy is higher, and counts from a layer's mean line in the clean stack: Ti 2p from that of the electrode. A mean line is that of the layer's regular inner atoms, with their mean initial state and the mean screening of up to three of them. In the oxide they are those 3 to 5.5 Å from the metal, which screens them more than it would a thick film, and so unevenly that this zero is uncertain by a few tenths of an eV. A shift's initial-state part is that of the core's Kohn–Sham level in the ground state, and its final-state part is the rest, which comes from how the hole is screened. Each binding energy is calculated as a difference from the same line in a gas, and put on an absolute scale by the measured Ti 2p₃/₂ at 465.4 eV in TiCl₄ (as given in Kahk, Faraday Discuss., 236, 364, 2022). A shift uses no measured value. Bader charges are our DFT code's, in r²SCAN, without the hole. Atoms keep their numbers in the clean stack. A depth counts from the plane that divides two layers, which an interface's own atoms can lie on either side of.", "mean_lines": [{"line": "Ti 2p", "layer": "electrode", "inner_atoms": 40, "of_which_a_hole_counts_in_the_mean": 1, "shift_eV": "the zero", "Ti 2p₃/₂ binding energy from the Fermi level, eV": {"r²SCAN": 455.15, "LAK": 455.02, "PBEsol": 455.59}, "standard_deviation_of_their_initial_state_shifts_in_PBEsol_eV": 0.03}], "atoms_with_a_hole": [{"atom": "Ti96", "place": "2.3 Å into the electrode from the electrode's outer plane at interface 1", "bonds_angstrom": {"N118": 2.108, "N117": 2.115, "N114": 2.121, "N78": 2.134, "N74": 2.15, "N79": 2.156}, "bader_charge": 1.81, "Ti 2p shift, eV": {"r²SCAN": -0.01, "LAK": -0.01, "PBEsol": -0.01}, "parts_of_PBEsol's_shift_eV": {"initial_state": -0.01, "final_state": 0.0}, "Ti 2p₃/₂ binding energy from the Fermi level, eV": {"r²SCAN": 455.14, "LAK": 455.01, "PBEsol": 455.58}}, {"atom": "Ti19", "place": "in the electrode's outer plane at interface 2", "bonds_angstrom": {"N37": 2.065, "N40": 2.073, "N36": 2.078, "O371": 2.124, "O348": 2.192, "O345": 2.332}, "bader_charge": 1.81, "Ti 2p shift, eV": {"r²SCAN": -0.04, "LAK": -0.06, "PBEsol": -0.02}, "parts_of_PBEsol's_shift_eV": {"initial_state": 0.19, "final_state": -0.21}, "Ti 2p₃/₂ binding energy from the Fermi level, eV": {"r²SCAN": 455.11, "LAK": 454.96, "PBEsol": 455.58}}, {"atom": "Ti17", "place": "in the electrode's outer plane at interface 2", "bonds_angstrom": {"O350": 1.923, "N35": 2.026, "N39": 2.035, "N38": 2.04, "O346": 2.603}, "bader_charge": 1.7, "Ti 2p shift, eV": {"r²SCAN": -0.32, "LAK": -0.31, "PBEsol": -0.35}, "parts_of_PBEsol's_shift_eV": {"initial_state": -0.32, "final_state": -0.03}, "Ti 2p₃/₂ binding energy from the Fermi level, eV": {"r²SCAN": 454.83, "LAK": 454.71, "PBEsol": 455.25}}], "agreement_of_the_functionals_on_those_shifts": {"margin": 0.1, "all methods": {"on_each_atom's_sign": {"agree": 1, "disagree": 0, "too_close_to_tell": 2}, "on_each_pair's_order": {"agree": 2, "disagree": 0, "too_close_to_tell": 1}}, "LAK against r²SCAN": {"on_each_atom's_sign": {"agree": 1, "disagree": 0, "too_close_to_tell": 2}, "on_each_pair's_order": {"agree": 2, "disagree": 0, "too_close_to_tell": 1}, "mean_difference": -0.00333, "mean_absolute_difference_as_percent_of_the_mean_size": 8.1, "mean_absolute_difference_in_changes_between_atoms_as_percent_of_their_mean_size": 9.7}, "PBEsol against r²SCAN": {"on_each_atom's_sign": {"agree": 1, "disagree": 0, "too_close_to_tell": 2}, "on_each_pair's_order": {"agree": 2, "disagree": 0, "too_close_to_tell": 1}, "mean_difference": -0.00333, "mean_absolute_difference_as_percent_of_the_mean_size": 13.5, "mean_absolute_difference_in_changes_between_atoms_as_percent_of_their_mean_size": 16.1}}, "PBEsol's initial-state shifts of all the Ti atoms, with no hole": [{"layer": "electrode", "bonded_to": "six N", "atoms": 40, "mean_eV": 0.0, "range_eV": [-0.05, 0.08]}, {"layer": "electrode", "bonded_to": "three N and two O", "atoms": 1, "mean_eV": -0.32}, {"layer": "electrode", "bonded_to": "three N and three O", "atoms": 39, "mean_eV": 0.05, "range_eV": [-0.04, 0.24]}], "median minutes for one hole on 32 CPUs, with each functional starting from the last one's orbitals": {"PBEsol": 22.3, "r²SCAN": 19.7, "LAK": 20.0}, "run_times": ["single points of the ground state in VASP, in PBEsol, then r²SCAN, then LAK (374 atoms): 4,543 s on 32 vCPUs (AMD EPYC).", "single points with a core hole in VASP, in PBEsol, then r²SCAN, then LAK, 3 runs (374 atoms): 2,944 to 4,612 s each on 32 vCPUs (AMD EPYC, Intel Xeon)."]}